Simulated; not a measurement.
{"formula": "Na2Ca3B5O8(SO4)2(OH)2Cl", "space_group": "C2/c", "property": "point defect", "of": {"defect": "Ca vacancy", "site": ["Ca", "4e", 0, 0.3928, 0.25]}, "method": {"name": "r²SCAN supercell at one k-point, searched from several starting structures in PBEsol, corrected for its size, and set against HSE06's band edges", "program": "VASP 6.6.1, with our DFT code for the band edges and the permittivity, and pydefect 0.10.1 for the correction", "known_error": "This sort of defect wasn't checked systematically, but donors' levels deeper than 0.1 eV were 0.4 eV from measured ones on average, and anion vacancies' 0.6 eV, and localised holes were up to 0.8 eV too deep; formation energies were 0.5 eV off for Schottky and Frenkel pairs, nearly all in halides, and a like calculation of neutral oxygen vacancies was 0.8 eV off."}, "notes": ["The remaining notes are on the crystal's structure and ground state.", "The gap in r²SCAN is typically 20 to 30% too narrow, by our tests."], "caution": "Some of these results are doubtful; see the notes after them.", "values": {"host_band_gap_eV": 7.51, "stable_charges": null, "transition_levels": [{"charges": "0/-1", "above_valence_band_eV": null, "below_conduction_band_eV": null}, {"charges": "-1/-2", "above_valence_band_eV": 2.62, "below_conduction_band_eV": 4.88, "kind": "hole localised at the defect"}], "formation_energy_with_fermi_level_at_valence_band_top_eV": {"+1": 4.39, "0": null, "-1": 5.35, "-2": 7.97}, "formation_energy_with_fermi_level_in_mid_gap_eV": 0.47, "growth_for_these_energies": {"favours_the_defect": "most", "chemical_potentials_from_elements_at_0_K_eV": {"Ca": -6.57}, "in_equilibrium_with": ["Cl₂ gas at 1000 K and 1 bar", "O₂ gas at 1000 K and 1 bar", "solid Ca₂B₈O₁₃(OH)₂ from the Materials Project", "solid CaB₃O₄(OH)₃ from the Materials Project", "solid Na₂Ca(SO₄)₂ from the Materials Project"]}, "opposite_growth": {"chemical_potentials_from_elements_at_0_K_eV": {"Ca": -5.53}, "in_equilibrium_with": ["H₂ gas at 1000 K and 1 bar", "solid NaCl from the Materials Project", "solid CaSO₄ from the Materials Project", "solid CaB₃O₅(OH) from the Materials Project", "solid Na₂Ca(SO₄)₂ from the Materials Project"], "adds_to_formation_energy_eV": 1.04}, "unpaired_electrons": {"-1": 1, "-2": 0}, "capture_of_a_carrier": {"charge_before": -1, "captures": "electron", "zero_phonon_line_eV": 4.88, "relaxation_energy_eV": 1.81, "mean_phonon_energy_meV": 105, "huang_rhys_factor": 17.1, "classical_barrier_to_nonradiative_capture_eV": 1.31, "emission_peak_if_radiative_eV": 3.08, "emission_width_at_300_K_eV": 1.05}}, "structure": {"cell": {"a": 10.088, "b": 7.825, "c": 18.704, "beta": 92.82}, "sites": [["Na", "8f", 0.157, 0.2775, 0.0764], ["Ca", "4e", 0, 0.3928, 0.25], ["Ca", "8f", 0.0879, 0.2595, 0.5975], ["H", "8f", 0.1523, 0.0551, 0.423], ["B", "4e", 0, 0.8067, 0.25], ["B", "8f", 0.1658, 0.0137, 0.8175], ["B", "8f", 0.2397, 0.2694, 0.7496], ["S", "8f", 0.1376, 0.477, 0.4223], ["Cl", "4a", 0, 0, 0], ["O", "8f", 0.0128, 0.4548, 0.3759], ["O", "8f", 0.0397, 0.1017, 0.8151], ["O", "8f", 0.1105, 0.3114, 0.7297], ["O", "8f", 0.1352, 0.345, 0.9499], ["O", "8f", 0.1383, 0.3542, 0.4809], ["O", "8f", 0.154, 0.1425, 0.2725], ["O", "8f", 0.22, 0.0338, 0.3891], ["O", "8f", 0.2291, 0.3709, 0.2096], ["O", "8f", 0.2471, 0.0446, 0.6223]], "relaxed_in": "r²SCAN", "starting_structure": "a calculated one from the Materials Project"}, "ground_state": {"method": "r²SCAN", "program": "our DFT code", "energy_above_hull_meV_per_atom": 0, "magnetic_order": "none"}, "notes_on_the_results": {"notes": ["Charges from +2 to −2 were calculated, in a supercell of 198 atoms whose images lie 10.1 Å apart. There, at one mean-value k-point, away from Γ, VASP relaxed 41 defect structures with PBEsol, and then, with r²SCAN, the best at each charge that the defect held. A relaxation stops, often at its first step in the second functional, once it is predicted to gain under 4 meV more in the first or 8 meV in the second, and that gain is counted. One that runs out of steps may have up to 50 meV left. The size correction (after Kumagai and Oba) uses a static permittivity of 6.8 to 7.9 by axis. Of two sites it is on the one that is lowest at a charge of −2, by 0.11 eV in PBEsol. Its other charges were started only there, and on another site its levels may differ.", "Aligned by the mean electrostatic potential, HSE06's valence-band top lies 0.85 eV below r²SCAN's, and its conduction-band bottom 0.30 eV above r²SCAN's, whose gap is 6.36 eV with the supercell's settings. Unless it is said below, a deep level stays put while those edges move, so its depth changes by that edge's shift.", "The level (0/−1) isn't given: a further hole may well be held like the one before it, but this method can't show how deeply. At the level (−1/−2) the hole is localised on a pair of O that were 2.40 Å apart. Its energy is taken from the orbital that it empties, in the distorted cell with that orbital filled, since r²SCAN would spread it out, and moves with the valence-band top from r²SCAN to HSE06.", "At a charge of −2, its 8 nearest O (at first 2.40 to 2.61 Å away) move about 0.1 Å outwards, and its 2 nearest B (at first 2.92 Å away) move by under 0.05 Å on average. At a charge of +1, with one unpaired electron and 92% of the atoms' spin on two O, one B atom nearby moves 1.0 Å, and then has 4 O at 1.37 to 1.52 Å, while 2 other B atoms move 0.5 Å away from the site, and two O have formed a bond of 1.37 Å. At a charge of −1 the defect has the localised hole. It is shared by two O, which close from 2.40 to 2.14 Å and hold 52% and 41% of its orbital.", "At a charge of +2 it or the atoms near it can rearrange, but the best such structure that was found misses being stable by 0.15 eV where it comes nearest: one O atom nearby moves 1.5 Å towards the site, and then has 1 B at 1.42 Å and 1 O at 1.42 Å, while one other O atom moves 0.9 Å towards the site, and 3 atoms have between them formed 2 O–O bonds of 1.42 to 1.51 Å.", "At a charge of −1 the defect can capture an electron from the conduction-band bottom, which frees 4.88 eV. The atoms then move, by 2.8 amu^½ Å in mass-weighted distance, and give 1.81 eV to phonons, so the emission peaks at 3.08 eV. Of that relaxation, 0.32 eV is the correction for the cell's size, mostly for the ions' polarisation beyond it. The motion and its forces are only those within the cell. By the forces that set off that motion, the phonons' mean energy is 105 meV, and so the Huang–Rhys factor is 17. That makes the band 1.03 eV wide at half its height in the cold, and 1.05 eV at 300 K. The two states' parabolas cross 1.3 eV up, which is the classical barrier to capture without light. Any error in HSE06's gap passes into these energies. Stiff modes rule the phonons' mean energy, so the Huang–Rhys factor is a lower bound. The electron is taken from its band's edge, though by this method it first traps itself in this crystal, by 1.09 eV, which would lower the zero-phonon line by as much. In our tests in GaN, this method's emission peaks were 0.15 to 0.9 eV too low.", "At a charge of +2 and 0 at least one starting structure didn't settle, or rearranged the whole cell, and is left out. At a charge of 0 or above, the vacancy's holes can bond the anions around it in many ways. So further starting structures brought those anions together, or moved one towards the empty site. The most promising new structures, if any, were also relaxed in r²SCAN, and count where it finds them clearly lower. A still lower one isn't ruled out.", "These further numbers aren't settled. By r²SCAN's own states, at +2, +1, 0, −1 and −2, without the trapped one, (+1/−2) lies 1.20 eV above the valence-band top, and the metastable (0/−1) lies 1.43 eV above the valence-band top. A carrier in a wide orbital is counted from its band edge there, and moves with it from r²SCAN to HSE06. The energy of so spread a hole depends on the cell. At its one k-point, the perfect crystal's highest filled level lies 0.03 eV below the valence-band top.", "By this method a hole also traps itself in the perfect crystal, by 1.17 eV, so no more than the rest of its depth binds it to the defect. Whether a charge more positive than 0 is stable isn't known, since that turns on an energy that this method can't give.", "These numbers aren't settled, and are only for information. The charges that came out stable are +1, −1 and −2. With the Fermi level at the valence-band top, the formation energy came out at 4.54 eV at a charge of +2 and 5.10 eV or less at 0. A bound isn't a run's energy, but that of the next charge with a weakly bound carrier added. Counted from the valence-band top, the runs put the level (+1/−1) at 0.48 eV.", "Cl₂, H₂ and O₂ are taken as no richer than at 1000 K and 1 bar, and all else is at 0 K. With the Fermi level less than 3.52 eV below the conduction-band bottom its energy is below zero, so it would form until it had pushed the Fermi level back.", "Only the nearest neighbours are listed, so longer bonds may be left out. HSE06 often makes so wide a gap too narrow, by a few tenths of an eV or, in the widest, by over 2 eV, so levels may lie further from one edge or both than is given, and one just inside the true gap may be missed. The edges' error also passes into the formation energies of charged states, and of those with a shallow or localised carrier."]}, "run_times": {"this_property": ["Our DFT code, r²SCAN single point (66 atoms, 16 k-points): 10 s on 16 vCPUs (AMD EPYC).", "Our DFT code, HSE06 single point with band energies (66 atoms, 9 k-points, bands at 1 k-point): 3.3 min on 16 vCPUs (AMD EPYC).", "Our DFT code, r²SCAN single point with band energies (66 atoms, 30 k-points, bands at 4 k-points): 13 s on 16 vCPUs (AMD EPYC).", "Our DFT code, r²SCAN DFPT Γ-point phonons, permittivity and Born charges with their ground state (66 atoms, 16 k-points, further k-points of its own for the field's response): 4.1 min on 16 vCPUs (AMD EPYC).", "pydefect, finite-size charge corrections, 40 runs: 2 to 6 s each on 4 vCPUs, summing to 2.3 min.", "Its runs, timed or not, include those on the perfect crystal, and any on an element, but not those behind its hull of competing phases."]}}